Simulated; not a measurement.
{"formula": "CsNa(NO3)2", "space_group": "C2/c", "property": "refractive index and optical absorption", "method": {"name": "r²SCAN by independent particles, moved to HSE06's gap, without excitons, local fields, phonons or spin–orbit coupling", "program": "dft", "known_error": "In our tests on 54 crystals with direct gaps over 1.2 eV, it missed the refractive index measured below the gap by 3% on average, while Abbe numbers were about a quarter too high, and absorption near the edge was often only half the measured."}, "notes": ["Local fields, which are strong in a molecule or a molecular ion, would lower the index most along its bonds, and can halve the birefringence.", "The nitrate ion also absorbs light near 4.1 eV, by an excitation within the ion, which a band gap leaves out (in water at 303 nm: Holliman et al., 2017, Sci. Rep. 7, 11105).", "Coordinates of k are in the reciprocal axes of the conventional cell.", "The remaining notes are on the crystal's structure and ground state.", "The gap in r²SCAN is typically 20 to 30% too narrow, by our tests."], "structure": {"cell": {"a": 9.213, "b": 10.303, "c": 7.381, "beta": 114.36}, "sites": [["Cs", "4e", 0, 0.1003, 0.25], ["Na", "4e", 0, 0.6456, 0.25], ["N", "8f", 0.209, 0.3901, 0.2357], ["O", "8f", 0.0831, 0.354, 0.0973], ["O", "8f", 0.1676, 0.1791, 0.7087], ["O", "8f", 0.2148, 0.4958, 0.3233]], "relaxed_in": "r²SCAN", "starting_structure": "a calculated one from the Alexandria database"}, "values": {"refractive_index_at_long_wavelengths": 1.55, "electronic_permittivity": 2.41, "refractive_index_at_589_nm": 1.57, "refractive_index_at_589_nm_by_polarisation": {"at 18° from c": 1.45, "along b": 1.6, "at 43° from a": 1.66}, "birefringence_at_long_wavelengths": 0.2, "birefringence_at_589_nm": 0.214, "abbe_number": 44, "onset_of_direct_absorption_at_1_per_μm_eV": 5.55, "onset_above_band_gap_eV": 0.17, "onset_of_direct_absorption_at_10_per_μm_eV": 6.81, "direct_absorption_at_589_nm_per_μm": 0, "efficiency_of_an_ideal_solar_cell_0.5_μm_thick_by_direct_absorption_percent": 0.0}, "ground_state": {"method": "r²SCAN", "program": "dft", "energy_above_hull_meV_per_atom": 24, "magnetic_order": "none"}, "notes_on_the_results": {"notes": ["Every transition is moved up by 1.51 eV, which makes the least direct gap 5.38 eV, as in HSE06. That is also its band gap.", "The transition across r²SCAN's least direct gap, at a point near k = (0.25, 1, −0.2), is forbidden or nearly so: its Kane energy 2|p|²/m is under 0.01 eV. The first transition at that point whose mean Kane energy is 1 eV or more lies 1.40 eV higher.", "Some polarisation reaches 1 per μm at 5.54 eV, and at 5.69 eV all of them do, a spread of 0.15 eV. The first polarisation lies at 13° from a and the last at 37° from c, 89° apart. In between, the strongest absorption falls back to 1.7 per μm, at 5.62 eV.", "Up to 12 eV, the mean ε₂, smoothed by 0.1 eV, has peaks of 0.11 at 5.8 eV and 9.1 at 7.2 eV.", "The onsets share the error of HSE06's gap. In our tests on crystals other than halides to which it gave 4 to 6 eV, HSE06 missed 14 measured band gaps by 0.4 eV on average, nearly always too narrow, and 28 edges of absorption by as much, either way."]}, "run_times": {"this_property": ["HSE06 single point with band energies (20 atoms, 18 k-points, bands at 6 k-points): 28 s on 16 vCPUs (Intel Xeon).", "r²SCAN single point with independent-particle optics (20 atoms, 48 k-points, 130 bands, k·p interpolation between the k-points): 57 s on 4 vCPUs (Intel Xeon).", "r²SCAN single point with independent-particle optics (20 atoms, 48 k-points, 1 k-point for the optics, 37 empty bands): 27 s on 4 vCPUs (Intel Xeon).", "Together these used 13 vCPU-minutes."]}}